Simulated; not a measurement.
{"material": "amorphous Ta₈₄Al₁₆ oxide", "nominal_atomic_percent": {"Al": 4.79, "O": 70.06, "Ta": 25.15}, "how_its_cells_were_made": "The learned potential PET-MAD-S 1.6 cooled 6 melts of about 100 atoms (starting temperature 4300 to 4400 K) at 94 to 97 K/ps, with its pressure corrected to DFT's, to 45% of their starting temperature, and then to 300 K in a few ps. VASP, in r²SCAN+rVV10 without spin, then relaxed each glass's atoms and volume at 0 K. Springs kept the hot anions from pairing. So fast a quench leaves more disorder than a real glass has, and the composition may really crystallise or unmix.", "cell": "Number 2 of 6. One cell's values scatter about the glass's.", "atoms_in_the_cell": {"Al": 5, "O": 70, "Ta": 25}, "structure": {"method": "A learned potential's quench, last relaxed in r²SCAN+rVV10 by our DFT code.", "cubic_cell_side_angstrom": 11.333, "positions_angstrom": {"Al": [[10.44, 8.03, 4.47], [4.29, 8.38, 7.5], [3.46, 8.42, 2.44], [11.06, 2.24, 2.47], [5.45, 6.54, 0.69]], "O": [[9.93, 7.79, 6.18], [6.15, 10.89, 2.77], [5.07, 8.72, 5.99], [3.87, 6.7, 1.56], [6.45, 9.99, 11.19], [2.59, 8.53, 7.39], [4.15, 7.48, 3.8], [7.71, 1.83, 7.81], [11.24, 8.36, 10.87], [5.68, 3.96, 8.52], [9.98, 0.24, 6.12], [4.57, 6.67, 7.87], [11.33, 9.76, 7.81], [8.09, 4.68, 6.6], [10.42, 9.75, 4.0], [8.69, 10.23, 8.2], [7.53, 3.51, 0.64], [2.36, 3.2, 11.25], [1.13, 9.72, 5.55], [7.57, 2.5, 4.98], [0.14, 7.55, 8.53], [3.18, 0.95, 1.81], [7.2, 11.17, 5.6], [1.87, 6.23, 10.06], [2.88, 8.64, 10.7], [3.42, 9.88, 3.49], [1.81, 8.42, 1.83], [1.19, 5.87, 1.21], [8.52, 3.93, 9.57], [8.6, 9.77, 1.69], [1.26, 3.02, 2.84], [5.29, 7.4, 10.43], [5.4, 5.02, 11.04], [1.38, 0.88, 10.79], [1.11, 3.84, 8.53], [2.1, 0.75, 4.53], [2.4, 5.32, 3.89], [1.25, 3.66, 5.94], [9.53, 7.34, 3.16], [8.45, 0.61, 3.24], [8.94, 7.78, 8.82], [6.85, 8.06, 3.47], [7.26, 5.99, 8.62], [1.06, 1.07, 6.8], [4.91, 0.97, 4.72], [7.97, 5.21, 3.9], [10.2, 5.44, 7.75], [10.66, 5.1, 10.34], [8.99, 5.46, 1.2], [3.94, 11.21, 10.54], [11.06, 0.86, 3.71], [4.73, 9.05, 1.33], [1.34, 6.14, 6.96], [10.15, 10.64, 10.34], [10.77, 1.74, 8.85], [3.75, 4.08, 2.01], [10.75, 0.69, 1.37], [4.87, 2.32, 0.02], [10.04, 2.92, 6.26], [7.35, 7.15, 6.12], [9.69, 3.06, 3.26], [6.99, 7.46, 1.11], [4.94, 9.41, 8.72], [6.05, 2.36, 2.68], [9.33, 2.05, 11.08], [0.71, 7.38, 4.91], [11.1, 3.37, 0.94], [5.29, 5.58, 4.79], [5.99, 5.37, 2.15], [10.56, 5.13, 4.82]], "Ta": [[0.41, 0.05, 5.32], [1.48, 7.6, 0.18], [3.17, 1.38, 0.01], [8.08, 6.45, 2.49], [8.36, 0.21, 6.99], [8.81, 6.64, 7.31], [0.51, 5.58, 8.95], [1.02, 5.36, 5.23], [6.66, 9.46, 1.63], [7.49, 3.68, 8.09], [5.9, 7.44, 4.99], [0.91, 8.21, 6.82], [0.23, 2.65, 7.3], [4.18, 5.61, 3.24], [5.53, 5.83, 9.2], [3.56, 0.32, 3.58], [10.28, 9.08, 9.18], [1.79, 4.11, 1.43], [10.81, 0.99, 10.61], [9.01, 3.82, 4.77], [4.64, 9.41, 10.53], [9.43, 3.97, 0.0], [5.79, 3.51, 1.17], [9.79, 10.9, 2.63], [6.71, 1.08, 4.04]]}}, "density": {"method": "The volume that VASP's r²SCAN+rVV10 gave after the learned potential's quench.", "known_error": "It was 4% from the measured density (root mean square) in 45 oxide glasses and dense films.", "g_per_cm3": 6.59}, "thermal_conductivity": {"method": "Calculated by the harmonic theory of Allen and Feldman, in r²SCAN+rVV10 without spin, by our plane-wave PAW DFT code. That relaxed the cell's atoms again at its volume, to 0.003 eV/Å, and found its force constants by perturbation theory, at 500 eV and Γ. They were interpolated to 4×4×4 wavevectors, with the long-ranged forces of the Born charges. A mode's diffusivity sums its couplings to the others by the heat flux, and we gave that sum's delta function a Gaussian's standard deviation of 1.1 meV, which is four spacings of the lower half of the modes. The modes have Bose–Einstein statistics, and the structure is frozen at every temperature. Anharmonicity, the long free paths of sound waves, any electrons' heat and a film's interfaces are left out.", "known_error": "It usually reads low, and it failed its check on films. For about 55 bulk oxide glasses at room temperature, it gave a median 0.8 of the measured value, and 0.65 to 1.1 for eight in ten. About a quarter of those were measured as diffusivities, which we multiplied by our own heat capacities. For 19 oxide and nitride films the median was 0.8 too, but that range was 0.5 to 1.6, and it predicted the changes between one laboratory's films no better than assuming none. In–Zn and In–Ga–Zn oxides read 0.45 to 0.75, and no oxide of Hf or Zr could be checked. Other temperatures are nearly unchecked, and the cold values can be much lower still, as Si₃N₄'s was at 100 K.", "at_300_k_w_per_m_k": 0.607, "along_x_y_and_z_at_300_k_w_per_m_k": [0.588, 0.637, 0.597], "by_temperature_w_per_m_k": {"100 K": 0.324, "150 K": 0.433, "200 K": 0.509, "250 K": 0.565, "300 K": 0.607, "400 K": 0.663, "500 K": 0.697, "600 K": 0.718}}, "dielectric_response": {"method": "Perturbation theory in r²SCAN+rVV10 by our DFT code, on a shifted 2×2×2 mesh, with the ions' part from the harmonic modes at Γ. One soft mode can dominate that part in a cell.", "known_error": "These weren't themselves checked against measurements. In 356 oxide cells both constants were a median 2% above those of a method in VASP, whose static constant erred by about 25% against measured oxides. That one was 1.6 to 1.8 times too high for five of nine films with much La or Zr, and only 0.4 to 0.6 of the four highest measured constants, those of Nb₂O₅, SrTa₂O₆, LaLuO₃ and a bismuth borate.", "electronic_dielectric_constant": 3.78, "static_dielectric_constant": 16.4, "mean_born_charges_e": {"Al": 3.12, "O": -2.31, "Ta": 5.86}}, "run_times": ["r²SCAN+rVV10 relaxation, perturbation theory with a field and Allen–Feldman sums in our DFT code (100 atoms): 590 s on 16 vCPUs (AMD EPYC)."]}